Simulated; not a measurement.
{"formula": "In6ICl5", "space_group": "C2/m", "property": "electric field gradients and quadrupole couplings", "method": {"name": "r²SCAN+rVV10", "program": "dft", "known_error": "In our tests on 74 crystals, 83 quadrupole couplings of various elements lay typically 10% from the measured ones, and within 25% four times in five, though small ones can be far off."}, "notes": ["The gradients are for atoms at rest. Vzz is the tensor's principal value of largest size. A coupling is the size of eQVzz/h, for the isotope's tabulated quadrupole moment Q (Stone, IAEA, INDC(NDS)-0833, 2021). A site's number counts its element's sites in the structure's order.", "Spin–orbit coupling is left out, which can move the gradients at and beside In and I. In our tests it moved some heavy elements' by next to nothing, and Bi's in Bi₂Se₃ by over half.", "The remaining notes are on the crystal's structure and ground state.", "The gap of a halide in r²SCAN+rVV10 is typically 25 to 35% too narrow, by our tests."], "caution": "Some of these results are doubtful; see the notes after them.", "values": {"sites": {"In1": {"Vzz_1e21_V_per_m2": -4.18, "asymmetry": 0.89, "isotope": "115In", "quadrupole_coupling_size_MHz": 78.1, "highest_NQR_line_MHz": 12.1}, "In2": {"Vzz_1e21_V_per_m2": -4.4, "asymmetry": 0.86, "isotope": "115In", "quadrupole_coupling_size_MHz": 82.2, "highest_NQR_line_MHz": 12.8}, "I": {"Vzz_1e21_V_per_m2": 11.9, "asymmetry": 0.21, "isotope": "127I", "quadrupole_coupling_size_MHz": 199, "highest_NQR_line_MHz": 59.1}, "Cl1": {"Vzz_1e21_V_per_m2": -3.82, "asymmetry": 0.58, "Vzz_axis": "at 85° to its shortest bond (to In)", "isotope": "35Cl", "quadrupole_coupling_size_MHz": 7.56, "highest_NQR_line_MHz": 3.99}, "Cl2": {"Vzz_1e21_V_per_m2": -2.01, "asymmetry": 0.78, "Vzz_axis": "at 58° to its shortest bond (to In)", "isotope": "35Cl", "quadrupole_coupling_size_MHz": 3.97, "highest_NQR_line_MHz": 2.18}, "Cl3": {"Vzz_1e21_V_per_m2": 1.24, "asymmetry": 0.93, "Vzz_axis": "at 41° to its shortest bond (to In)", "isotope": "35Cl", "quadrupole_coupling_size_MHz": 2.45, "highest_NQR_line_MHz": 1.39}}}, "structure": {"cell": {"a": 6.766, "b": 14.916, "c": 8.112, "beta": 116.33}, "sites": [["In", "4i", 0.3079, 0, 0.7621], ["In", "8j", 0.208, 0.3256, 0.7259], ["I", "2a", 0, 0, 0], ["Cl", "2d", 0, 0.5, 0.5], ["Cl", "4g", 0, 0.3025, 0], ["Cl", "4h", 0, 0.1276, 0.5]], "relaxed_in": "r²SCAN+rVV10", "starting_structure": "a calculated one from the Alexandria database"}, "ground_state": {"method": "r²SCAN+rVV10", "program": "dft", "energy_above_hull_meV_per_atom": 66, "magnetic_order": "none"}, "notes_on_the_results": {"notes": ["By Löwdin's projections, Cl1's p orbital along the axis of Vzz holds 1.87 electrons, and the two across it 1.77 each on average; Cl2's p orbital along the axis of Vzz holds 1.83 electrons, and the two across it 1.79 each on average; Cl3's p orbital along the axis of Vzz holds 1.79 electrons, and the two across it 1.82 each on average. These counts move charge from anions to cations, so they compare only between sites with like neighbours, and to about 0.03 electron. In our tests an imbalance of under 0.2 electron followed the gradient poorly.", "Where the asymmetry is near 1, Vzz's sign and axis say little."]}, "run_times": {"this_property": ["r²SCAN+rVV10 single point with electric field gradients (12 atoms, 120 k-points): 17 s on 16 vCPUs (Intel Xeon).", "r²SCAN+rVV10 single point (12 atoms, 120 k-points): 15 s on 16 vCPUs (Intel Xeon).", "Together these used 8.5 vCPU-minutes."]}}